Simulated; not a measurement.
{"material": "amorphous Si₄₇Zn₃₆Al₁₇ oxide", "family": "silicate glasses and oxynitrides", "design": {"base": "Si", "second": "Zn", "second_percent": 36, "third": "Al", "third_percent": 17, "fourth": null, "fourth_percent": 0, "nitrogen": 0}, "nominal_atomic_percent": {"Al": 6.65, "O": 60.86, "Si": 18.4, "Zn": 14.09}, "method": "One cell of this glass, which learned potentials quenched from the melt and DFT then relaxed. One cell's values scatter about the glass's. Springs kept the hot anions from pairing. So fast a quench leaves more disorder than a real glass has, and the composition may really crystallise or unmix. VASP then calculated the cells in r²SCAN+rVV10 at one k-point, without spin. A cell counts as relaxed if no force is over 0.15 eV/Å. A learned potential proposes how the ions follow a strain or a field, and directions in which it slides are pinned. That can leave one cell's modulus a fifth too high. The moduli are Voigt's averages, an upper bound. Neighbours are counted within 1.32 times the cation's usual distance to its three nearest anions, and their means are over the cations. The mean bond length averages each kind of bond's median. The formation energy is from the elements' crystals and molecules, whose runs had their own cutoff and k-meshes, with no correction. The electrons' responses are plain r²SCAN's. The spectrum is of independent electrons on a finer mesh, with the empty bands raised by HSE06's shift. Tauc's line is fitted where α is 30,000 to 200,000 per cm, and no gap is given where it ends well below the cells' lowest transitions. The index is at 633 nm, from ε∞ in a finite field, with that spectrum's dispersion.", "check_against_measurements": {"summary": "Against measurements on dense films and bulk glasses of oxides and oxynitrides, this method's mean error, and its root-mean-square error in a change, were: density 1% low and 5% (45 cases); Young's modulus 18% low and 21% (29 cases); index 1% high and 3% (34 cases); dielectric constant κ 3% low and 37% (76 cases); Tauc gap 13% low and 23% (31 cases, and 1 with no value). Over amorphous materials of all sorts, they were 1% high and 2% for 50 bond lengths, and 1% high and 13% for 53 coordination numbers. No formation energy or thermal conductivity was compared.", "properties": {"density": {"bar": "met", "least_change_taken_as_resolved": "12%"}, "Young's modulus": {"bar": "missed, with an error in a change of 21% (23% among films), against a bar of 11% and 64% for predicting no change", "least_change_taken_as_resolved": "26%"}, "refractive index": {"bar": "missed, with an error in a change of 4.1% among films, against a bar of 3.5% and 19% for predicting no change", "least_change_taken_as_resolved": "7%"}, "dielectric constant κ": {"bar": "missed, with an error in a change of 37% (45% among films), against a bar of 15% and 90% for predicting no change", "least_change_taken_as_resolved": "45%"}, "Tauc gap": {"bar": "missed, with an error in a change of 23%, against a bar of 9% and 39% for predicting no change", "least_change_taken_as_resolved": "26%"}, "mean bond length": {"bar": "missed, with an error in a change of 2.7% among films, against a bar of 2% and 22% for predicting no change", "least_change_taken_as_resolved": "4%"}, "mean coordination number": {"bar": "missed, with an error in a change of 13% (15% among films), against a bar of 10% and 69% for predicting no change", "least_change_taken_as_resolved": "17%"}}}, "atoms_in_the_cell": {"Al": 6, "O": 59, "Si": 18, "Zn": 14}, "density_g_per_cm3": 3.3, "youngs_modulus_gpa": 73.302, "mean_coordination": 4.132, "mean_bond_length_angstrom": 1.785, "formation_energy_ev_per_atom": -2.579, "static_dielectric_constant": 7.44, "refractive_index": 1.626, "tauc_gap_ev": 4.603, "bulk_modulus_gpa": 60.059, "shear_modulus_gpa": 28.267, "electronic_dielectric_constant": 2.601, "hse06_gap_between_levels_at_gamma_ev": 4.294, "failures": [], "structure_from_the_learned_potential": {"cubic_cell_side_angstrom": 10.923, "positions_angstrom": {"Al": [[0.512, 0.94, 2.447], [1.741, 10.802, 8.845], [6.735, 7.856, 0.274], [5.327, 0.177, 5.889], [7.9, 8.925, 2.555], [3.499, 7.378, 5.037]], "O": [[1.018, 0.179, 7.247], [1.302, 3.846, 10.264], [9.02, 0.217, 6.893], [10.84, 6.736, 4.876], [1.374, 2.246, 1.527], [8.236, 3.6, 1.07], [5.235, 6.977, 5.294], [7.853, 10.321, 3.623], [10.199, 5.44, 1.67], [3.566, 0.474, 5.468], [5.832, 9.518, 5.466], [2.333, 5.506, 0.967], [5.618, 10.895, 10.193], [1.349, 5.14, 6.499], [2.597, 9.055, 4.782], [5.954, 3.01, 2.365], [10.371, 2.107, 10.737], [6.144, 3.173, 10.579], [10.406, 7.845, 0.411], [5.844, 0.387, 7.599], [7.911, 7.904, 5.566], [8.173, 2.888, 4.323], [1.606, 0.423, 3.757], [2.36, 6.123, 4.203], [0.552, 7.432, 7.461], [7.094, 3.058, 6.749], [9.272, 4.641, 6.403], [10.869, 10.492, 1.38], [2.054, 6.044, 9.084], [5.322, 5.522, 2.675], [8.74, 2.95, 8.554], [0.398, 9.881, 9.537], [10.516, 9.95, 5.314], [1.746, 1.232, 9.925], [6.187, 1.365, 4.979], [6.535, 7.951, 3.327], [3.049, 7.098, 6.727], [3.454, 10.507, 8.612], [6.91, 7.425, 9.586], [3.828, 2.33, 0.58], [8.015, 7.147, 1.284], [5.255, 7.513, 1.009], [3.591, 3.406, 3.219], [0.003, 1.763, 5.723], [7.481, 5.268, 8.195], [0.568, 4.216, 4.04], [10.037, 1.884, 2.872], [5.717, 3.973, 4.746], [9.598, 8.618, 2.748], [4.448, 2.044, 8.951], [9.04, 5.805, 10.219], [3.91, 7.693, 3.186], [8.227, 0.186, 9.862], [4.033, 10.75, 2.941], [1.193, 8.416, 2.465], [3.893, 4.45, 9.952], [7.243, 9.512, 0.877], [7.143, 1.171, 1.158], [9.05, 7.444, 8.136]], "Si": [[9.434, 6.505, 0.776], [8.078, 6.522, 9.004], [4.533, 2.995, 10.261], [4.775, 0.449, 8.853], [2.993, 10.494, 4.121], [5.067, 4.062, 3.275], [6.368, 8.054, 5.087], [10.557, 0.28, 6.36], [1.817, 6.441, 7.478], [1.029, 5.531, 4.928], [2.422, 5.037, 10.303], [6.859, 2.798, 1.051], [6.777, 2.83, 5.173], [1.064, 2.344, 10.807], [10.784, 8.861, 1.701], [8.203, 4.026, 7.453], [5.252, 7.136, 2.557], [7.043, 10.916, 0.024]], "Zn": [[9.984, 3.318, 5.092], [0.645, 8.531, 4.493], [9.795, 3.703, 2.301], [7.827, 1.141, 8.105], [8.331, 1.148, 3.366], [8.533, 9.745, 5.369], [10.643, 8.282, 8.901], [1.891, 1.358, 5.761], [3.978, 1.535, 2.221], [2.381, 6.961, 2.224], [10.13, 0.179, 10.421], [1.961, 4.039, 2.41], [9.582, 6.761, 6.363], [9.173, 3.595, 10.285]]}}, "structure_relaxed_by_dft": {"cubic_cell_side_angstrom": 10.834, "positions_angstrom": {"Al": [[0.493, 0.935, 2.452], [1.752, 10.681, 8.773], [6.662, 7.809, 0.27], [5.309, 0.144, 5.843], [7.864, 8.807, 2.541], [3.492, 7.31, 5.016]], "O": [[1.045, 0.146, 7.181], [1.278, 3.831, 10.177], [8.955, 0.21, 6.846], [10.742, 6.665, 4.777], [1.367, 2.214, 1.523], [8.152, 3.643, 1.093], [5.213, 6.836, 5.269], [7.784, 10.209, 3.591], [10.157, 5.393, 1.642], [3.574, 0.468, 5.424], [5.768, 9.385, 5.429], [2.336, 5.472, 0.967], [5.562, 10.827, 10.158], [1.325, 5.095, 6.449], [2.578, 8.97, 4.784], [5.865, 2.965, 2.355], [10.277, 2.092, 10.663], [6.095, 3.156, 10.472], [10.324, 7.791, 0.383], [5.837, 0.354, 7.549], [7.876, 7.805, 5.537], [8.081, 2.924, 4.255], [1.603, 0.428, 3.74], [2.372, 6.05, 4.167], [0.533, 7.416, 7.321], [7.038, 2.999, 6.707], [9.18, 4.619, 6.347], [10.757, 10.424, 1.372], [1.967, 6.056, 9.028], [5.23, 5.45, 2.641], [8.689, 2.939, 8.504], [0.423, 9.775, 9.488], [10.43, 9.885, 5.231], [1.746, 1.224, 9.818], [6.182, 1.313, 4.926], [6.513, 7.832, 3.311], [3.055, 7.034, 6.702], [3.456, 10.36, 8.554], [6.821, 7.409, 9.488], [3.765, 2.377, 0.556], [7.946, 7.092, 1.278], [5.188, 7.448, 0.997], [3.499, 3.333, 3.224], [0.024, 1.777, 5.716], [7.366, 5.231, 8.12], [0.553, 4.158, 3.99], [9.939, 1.871, 2.888], [5.606, 3.919, 4.747], [9.56, 8.499, 2.741], [4.408, 2.022, 8.84], [8.95, 5.763, 10.121], [3.903, 7.664, 3.193], [8.164, 0.169, 9.768], [4.008, 10.637, 2.888], [1.246, 8.396, 2.411], [3.853, 4.452, 9.798], [7.201, 9.437, 0.89], [7.139, 1.19, 1.163], [8.965, 7.399, 8.059]], "Si": [[9.368, 6.455, 0.764], [7.977, 6.488, 8.915], [4.488, 2.999, 10.133], [4.751, 0.425, 8.788], [2.982, 10.394, 4.091], [4.967, 4.002, 3.27], [6.332, 7.928, 5.059], [10.495, 0.275, 6.308], [1.786, 6.409, 7.412], [1.023, 5.473, 4.871], [2.388, 5.029, 10.209], [6.796, 2.809, 1.05], [6.708, 2.804, 5.128], [1.061, 2.323, 10.716], [10.72, 8.796, 1.674], [8.126, 3.996, 7.406], [5.213, 7.062, 2.542], [7.005, 0.002, 0.045]], "Zn": [[9.888, 3.279, 5.056], [0.637, 8.458, 4.458], [9.688, 3.692, 2.339], [7.754, 1.143, 8.033], [8.209, 1.14, 3.305], [8.445, 9.677, 5.346], [10.545, 8.219, 8.806], [1.916, 1.389, 5.721], [3.891, 1.512, 2.173], [2.395, 6.923, 2.205], [10.05, 0.18, 10.317], [1.91, 4.012, 2.375], [9.492, 6.703, 6.279], [9.128, 3.614, 10.223]]}}, "run_times": ["melt and quench on the learned potential PET-MAD-S 1.6 (with VASP's single points, to correct its pressure), 6 runs (97 to 102 atoms): 5,418 to 8,929 s each on 4 vCPUs (AMD EPYC).", "r²SCAN+rVV10 relaxation in VASP, 6 runs (97 to 102 atoms): 544 to 1,379 s each on 16 vCPUs (AMD EPYC, Intel Xeon).", "r²SCAN response to a field in VASP, 4 runs (97 to 102 atoms): 633 to 2,014 s each on 16 vCPUs (AMD EPYC, Intel Xeon).", "r²SCAN response to a field in VASP (again, by damped steps, as the Born charges had missed their sum rule), 2 runs (97 to 100 atoms): 1,464 to 4,736 s each on 16 vCPUs (AMD EPYC, Intel Xeon).", "r²SCAN+rVV10 force constants in VASP, 4 runs (97 to 102 atoms): 878 to 1,691 s each on 16 vCPUs (AMD EPYC, Intel Xeon).", "r²SCAN+rVV10 elastic constants in VASP, 6 runs (97 to 102 atoms): 1,667 to 2,229 s each on 16 vCPUs (AMD EPYC, Intel Xeon).", "HSE06 levels in VASP, 4 runs (97 to 102 atoms): 166 to 199 s each on 16 vCPUs (AMD EPYC, Intel Xeon).", "r²SCAN optical spectrum in VASP, 4 runs (97 to 102 atoms): 591 to 768 s each on 16 vCPUs (AMD EPYC, Intel Xeon)."]}